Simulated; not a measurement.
{"material": "Y2CoGa8", "space_group": "P4/mmm (123)", "method": "Plane-wave PAW DFT in our DFT code, on a perfect, fully ordered crystal, which may really be disordered, or stable only at another pressure or temperature. The main method, r²SCAN, relaxed it at 0 K within its space group, and searched its primitive cell for a lower electronic or magnetic state. Its Fermi surface is in r²SCAN, PBEsol, LAK (the meta-GGA of Lebeda, Aschebrock and Kümmel), HSE06 and r²SCAN with spin–orbit coupling, all from that structure and any moments, with no further search. Spin–orbit coupling is left out unless it's named. The interpolated bands were cut into sheets at a row of energies, for a thermal mean at 295 K, and Chambers's formula was summed over the electrons' semiclassical orbits on them, without magnetic breakdown. Except in any section on phonons, the scattering isn't calculated. Every state is assumed to have either the same mean free path λ or the same relaxation time, whose size then cancels from the weak-field Hall coefficient. In r²SCAN, PBEsol, LAK, HSE06 and r²SCAN with spin–orbit coupling the sheets are the program's coarser ones, since the run with the usual ones failed. The Hall tensors for assumed scattering in r²SCAN, PBEsol, LAK, HSE06 and r²SCAN with spin–orbit coupling, at 295 K, and any bands' parts of them, come instead from further runs, in which our own code summed the weak-field limit of Chambers's formula over the sheets' triangles, with no orbits. Those sheets were cut at the usual accuracy, though in PBEsol, LAK, HSE06 and r²SCAN with spin–orbit coupling without the program's optional refinement.", "definitions": "The Hall tensor R is that of E = (R B) × J, and is negative for electrons. Its mean is a third of its trace. The Hall density is 1/|eR|, from that mean, and counts the carriers only for a single round pocket. ρλ is the resistivity times an equal path, and its mean is that of the mean conductivity. The Hall mobility is the size of the mean R over the mean resistivity, so in an anisotropic metal it mixes directions. It's left out where the anisotropy is extreme, or puts it above the mobility for every choice of axes. The ballistic conductance is per area of the named plane. x lies along a, y in the plane of a and b, and z at right angles to both.", "tests": "Our tests, as shares of a Hall tensor's largest component (or of 0.5e-10 m³/C, if that is more), for assumed scattering: in the main method, finer meshes and sheets moved about 4,000 metals' tensors at 0 K by a median 0.3%, about one in 100 by over 10%, and the worst by 56%. Our own sum over the triangles stands in for the orbits where the usual sheets failed, where ρλ differs over tenfold between directions, or where the tensors at 0 and 295 K lie very far apart. In PBEsol, VASP with BoltzTraP2 repeated 131 cells of up to 8 atoms within a median 2.5% for equal paths and 5% for equal times, though a tenth were over about 20% off, and the worst 73%. The finer settings moved the mean transverse magnetoresistance at 100 T nm by a median 0.3% of itself and up to 20%, where it's over 0.001%. HSE06's k-mesh is twice as coarse as the others', and neither it nor the phonons' meshes were tested.", "lab_check": "Our Hall coefficients missed their lab check, which was fixed beforehand for equal paths. In 15 nonmagnetic compounds at room temperature, two of them silicides and none an aluminide, the main method's differed from the measured ones by a median 59%, with one sign wrong, and 5 of 14 elements' signs were wrong too. For equal times the compounds' differed by 57%, with no sign wrong. With the phonons' own scattering they differed by 39%, with no sign wrong, in the 14 that gave a value. Most of the measurements are of films or were read off figures, and three doubtful ones were left out. Other studies of three of our worst misses, which we looked for only afterwards, differ from those used by up to tenfold and lie nearer to ours, so these figures may overstate our errors up to twofold.", "doubts": ["Some of these results are doubtful; see the notes after them."], "with_the_phonons'_scattering": "Its phonons weren't calculated, so its stability is unchecked too.", "Hall_coefficient_at_295_K_for_assumed_scattering_1e-10_m3_C": {"r²SCAN": {"equal_mean_free_paths": {"field along a": -2.85, "field along c": -3.12, "mean": -2.94}, "equal_relaxation_times": {"field along a": -1.86, "field along c": -3.42, "mean": -2.38}}, "PBEsol": {"equal_mean_free_paths": {"field along a": -2.83, "field along c": -3.25, "mean": -2.97}, "equal_relaxation_times": {"field along a": -1.84, "field along c": -3.36, "mean": -2.35}}, "LAK": {"equal_mean_free_paths": {"field along a": -3.5, "field along c": -3.01, "mean": -3.34}, "equal_relaxation_times": {"field along a": -1.81, "field along c": -3.52, "mean": -2.38}}, "HSE06": {"equal_mean_free_paths": {"field along a": -3.39, "field along c": -3.04, "mean": -3.27}, "equal_relaxation_times": {"field along a": -2.0, "field along c": -3.43, "mean": -2.48}}, "r²SCAN with spin–orbit coupling": {"equal_mean_free_paths": {"field along a": -2.83, "field along c": -3.5, "mean": -3.06}, "equal_relaxation_times": {"field along a": -1.69, "field along c": -3.49, "mean": -2.29}}}, "its_mean_for_equal_paths": {"sign": "All 5 methods with a value have it negative, though they share that assumption.", "range_across_methods_1e-10_m3_C": 0.4, "as_percent_of_their_mean_size": 13.0}, "from_that_mean": {"r²SCAN": {"sign": "as of electrons", "Hall_density_1e22_per_cm3": 2.12, "Hall_density_per_atom": 0.376, "Hall_mobility_for_each_nm_of_path_cm2_V_s": 2.05}, "PBEsol": {"sign": "as of electrons", "Hall_density_1e22_per_cm3": 2.1, "Hall_density_per_atom": 0.372, "Hall_mobility_for_each_nm_of_path_cm2_V_s": 2.08}, "LAK": {"sign": "as of electrons", "Hall_density_1e22_per_cm3": 1.87, "Hall_density_per_atom": 0.331, "Hall_mobility_for_each_nm_of_path_cm2_V_s": 2.25}, "HSE06": {"sign": "as of electrons", "Hall_density_1e22_per_cm3": 1.91, "Hall_density_per_atom": 0.338, "Hall_mobility_for_each_nm_of_path_cm2_V_s": 2.28}, "r²SCAN with spin–orbit coupling": {"sign": "as of electrons", "Hall_density_1e22_per_cm3": 2.04, "Hall_density_per_atom": 0.362, "Hall_mobility_for_each_nm_of_path_cm2_V_s": 2.11}}, "by_band_in_r²SCAN_for_equal_paths": {"about": "The bands near the Fermi level, upwards in energy, but for those with next to no part. Two that a screw axis sticks together on a face of the zone count as one.", "bands": [{"percent_of_the_conductivity": 5.0, "part_of_the_mean_Hall_coefficient_1e-10_m3_C": 2.3}, {"percent_of_the_conductivity": 47.5, "part_of_the_mean_Hall_coefficient_1e-10_m3_C": -2.98}, {"percent_of_the_conductivity": 21.8, "part_of_the_mean_Hall_coefficient_1e-10_m3_C": -1.67}, {"percent_of_the_conductivity": 15.7, "part_of_the_mean_Hall_coefficient_1e-10_m3_C": -0.352}, {"percent_of_the_conductivity": 10.0, "part_of_the_mean_Hall_coefficient_1e-10_m3_C": -0.247}]}, "magnetoresistance": {"about": "The rise of the resistivity in a field, in % and to no finer than 0.001, for equal paths. It depends only on the field times the path. A mean is over fields and currents along x, y and z. These values have no lab check.", "transverse_mean": {"r²SCAN": {"100 T nm": 2.7, "1000 T nm": 58.0}, "PBEsol": {"100 T nm": 2.7, "1000 T nm": 57.0}, "LAK": {"100 T nm": 2.6, "1000 T nm": 57.0}, "HSE06": {"100 T nm": 2.8, "1000 T nm": 59.0}, "r²SCAN with spin–orbit coupling": {"100 T nm": 2.6, "1000 T nm": 58.0}}, "longitudinal_mean": {"r²SCAN": {"100 T nm": 1.3, "1000 T nm": 18.0}, "PBEsol": {"100 T nm": 1.3, "1000 T nm": 19.0}, "LAK": {"100 T nm": 1.2, "1000 T nm": 13.0}, "HSE06": {"100 T nm": 1.3, "1000 T nm": 15.0}, "r²SCAN with spin–orbit coupling": {"100 T nm": 1.2, "1000 T nm": 17.0}}, "in_r²SCAN_at_100_T_nm": {"field along x": {"current along x": 0.98, "current along y": 2.1, "current along z": 4.2}, "field along y": {"current along x": 2.1, "current along y": 0.98, "current along z": 4.2}, "field along z": {"current along x": 1.9, "current along y": 1.9, "current along z": 1.8}}}, "Fermi_surface": {"r²SCAN": {"rho_lambda_1e-16_ohm_m2": {"along a": 11.3, "along c": 31.6, "mean": 14.4}, "mean_speed_1e5_m_s": 7.61, "ballistic_conductance_1e15_S_m2": {"(001)": 0.315, "(100)": 0.586, "(110)": 0.616, "(101)": 0.566, "(111)": 0.6}}, "PBEsol": {"rho_lambda_1e-16_ohm_m2": {"along a": 11.2, "along c": 31.2, "mean": 14.3}, "mean_speed_1e5_m_s": 7.25, "ballistic_conductance_1e15_S_m2": {"(001)": 0.322, "(100)": 0.589, "(110)": 0.622, "(101)": 0.57, "(111)": 0.605}}, "LAK": {"rho_lambda_1e-16_ohm_m2": {"along a": 11.7, "along c": 32.8, "mean": 14.8}, "mean_speed_1e5_m_s": 7.71, "ballistic_conductance_1e15_S_m2": {"(001)": 0.299, "(100)": 0.57, "(110)": 0.595, "(101)": 0.549, "(111)": 0.579}}, "HSE06": {"rho_lambda_1e-16_ohm_m2": {"along a": 11.4, "along c": 30.0, "mean": 14.3}, "mean_speed_1e5_m_s": 8.68, "ballistic_conductance_1e15_S_m2": {"(001)": 0.331, "(100)": 0.587, "(110)": 0.614, "(101)": 0.567, "(111)": 0.598}}, "r²SCAN with spin–orbit coupling": {"rho_lambda_1e-16_ohm_m2": {"along a": 11.4, "along c": 31.8, "mean": 14.5}, "mean_speed_1e5_m_s": 7.56, "ballistic_conductance_1e15_S_m2": {"(001)": 0.313, "(100)": 0.58, "(110)": 0.611, "(101)": 0.561, "(111)": 0.595}}}, "at_0_K": {"Hall_coefficient_1e-10_m3_C": {"r²SCAN": {"equal_mean_free_paths": {"field along a": -3.19, "field along c": -3.17, "mean": -3.19}, "equal_relaxation_times": {"field along a": -1.99, "field along c": -3.41, "mean": -2.47}}}, "largest_change_of_a_component_with_finer_meshes_and_sheets_in_r²SCAN": {"equal_mean_free_paths": {"1e-10_m3_C": 0.018, "percent_of_the_largest_component": 0.6}, "equal_relaxation_times": {"1e-10_m3_C": 0.006, "percent_of_the_largest_component": 0.2}}}, "copper_calculated_likewise": {"Hall_coefficient_at_295_K_1e-10_m3_C": {"with_the_phonons'_scattering": {"r²SCAN": -0.399, "PBEsol": -0.389, "RPBE": -0.477}, "equal_mean_free_paths": {"r²SCAN": -0.357, "PBEsol": -0.358, "LAK": -0.35, "HSE06": -0.375}, "equal_relaxation_times": {"r²SCAN": -0.452, "PBEsol": -0.453, "LAK": -0.444, "HSE06": -0.472}}, "transverse_magnetoresistance_at_100_T_nm_percent": {"r²SCAN": 0.027, "PBEsol": 0.027, "LAK": 0.027, "HSE06": 0.028}}, "structure_in_r²SCAN": {"conventional_cell": {"lengths_A": [4.2037, 4.2037, 11.0268], "angles_deg": [90.0, 90.0, 90.0]}, "primitive_vectors_A": [[4.2037, 0.0, 0.0], [0.0, 4.2037, 0.0], [0.0, 0.0, 11.0268]], "fractional_sites": [["Y", 0.0, 0.0, 0.3054], ["Y", 0.0, 0.0, 0.6946], ["Co", 0.0, 0.0, 0.0], ["Ga", 0.0, 0.5, 0.5], ["Ga", 0.5, 0.0, 0.5], ["Ga", 0.5, 0.5, 0.3018], ["Ga", 0.5, 0.5, 0.6982], ["Ga", 0.0, 0.5, 0.1152], ["Ga", 0.5, 0.0, 0.1152], ["Ga", 0.0, 0.5, 0.8848], ["Ga", 0.5, 0.0, 0.8848]]}, "notes_on_the_results": {"doubts": ["In r²SCAN its ρλ differs 2.8-fold between directions, so a polycrystal's Hall coefficient can lie far from this mean."]}, "run_times": ["r²SCAN relaxation of the crystal, with a search for lower electronic states, in our DFT code (11 atoms): 110 s on 32 vCPUs (AMD EPYC).", "r²SCAN Fermi sheets at 295 K, with their orbits in a magnetic field, in our DFT code, in which at least one calculation stopped for want of memory: 32 s on 16 vCPUs (AMD EPYC).", "r²SCAN Fermi sheets at 295 K, with their orbits in a magnetic field, in our DFT code (11 atoms): 62 s on 16 vCPUs (Intel Xeon).", "r²SCAN Fermi sheets at 0 K, with their orbits in a magnetic field, in our DFT code, 2 runs (11 atoms): 45 to 51 s each on 16 vCPUs (AMD EPYC, Intel Xeon).", "PBEsol Fermi sheets at 295 K, with their orbits in a magnetic field, in our DFT code, in which at least one calculation stopped for want of memory: 57 s on 16 vCPUs (Intel Xeon).", "PBEsol Fermi sheets at 295 K, with their orbits in a magnetic field, in our DFT code (11 atoms): 34 s on 16 vCPUs (AMD EPYC).", "LAK Fermi sheets at 295 K, with their orbits in a magnetic field, in our DFT code, in which at least one calculation stopped for want of memory: 70 s on 16 vCPUs (Intel Xeon).", "LAK Fermi sheets at 295 K, with their orbits in a magnetic field, in our DFT code (11 atoms): 58 s on 16 vCPUs (Intel Xeon).", "HSE06 Fermi sheets at 295 K, with their orbits in a magnetic field, in our DFT code, in which at least one calculation stopped for want of memory: 97 s on 16 vCPUs (Intel Xeon).", "HSE06 Fermi sheets at 295 K, with their orbits in a magnetic field, in our DFT code (11 atoms): 155 s on 16 vCPUs (Intel Xeon).", "r²SCAN with spin–orbit coupling Fermi sheets at 295 K, with their orbits in a magnetic field, in our DFT code, in which at least one calculation stopped for want of memory: 176 s on 16 vCPUs (AMD EPYC).", "r²SCAN with spin–orbit coupling Fermi sheets at 295 K, with their orbits in a magnetic field, in our DFT code (11 atoms): 253 s on 16 vCPUs (Intel Xeon).", "r²SCAN Fermi sheets at 295 K, for the sum over their triangles, in our DFT code (11 atoms): 145 s on 16 vCPUs (Intel Xeon 6975P-C).", "PBEsol Fermi sheets at 295 K, for the sum over their triangles, in our DFT code (11 atoms): 24 s on 16 vCPUs (AMD EPYC).", "LAK Fermi sheets at 295 K, for the sum over their triangles, in our DFT code (11 atoms): 62 s on 16 vCPUs (Intel Xeon).", "HSE06 Fermi sheets at 295 K, for the sum over their triangles, in our DFT code (11 atoms): 54 s on 16 vCPUs (AMD EPYC).", "r²SCAN with spin–orbit coupling Fermi sheets at 295 K, for the sum over their triangles, in our DFT code (11 atoms): 181 s on 16 vCPUs (Intel Xeon)."]}